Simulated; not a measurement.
{"formula": "MgZnZrO4", "space_group": "Imma", "property": "Bader charges", "method": {"name": "r²SCAN, with Bader's analysis of the density", "program": "our DFT code", "known_error": "In our tests on over 100 crystals, our DFT code's and VASP's mean charges of an element differed by 0.01 e in the median, and by about 0.3 e at most, in perchlorates, where our DFT code's match a calculation with all the electrons."}, "notes": ["Sites are numbered by element in the order of the structure's list, and are given only where an element's atoms differ by 0.05 e or more.", "A Bader charge is not an oxidation state: in a salt it's usually smaller, and in an alloy it also counts how the atoms share the space.", "Our own script averages the atoms' charges, and gives any maximum of the density on a bond between two like atoms of a non-metal or metalloid to those atoms.", "The remaining notes are on the crystal's structure and ground state.", "The gap in r²SCAN is typically 20 to 30% too narrow, by our tests."], "values": {"mean_charges_e": {"Mg": 1.75, "Zn": 1.34, "Zr": 2.63, "O": -1.43}, "charges_of_unlike_sites_e": {"O1": -1.46, "O2": -1.4}, "mean_basin_volumes_Å3": {"Mg": 4.6, "Zn": 11.2, "Zr": 9.8, "O": 14.1}}, "structure": {"cell": {"a": 6.015, "b": 6.316, "c": 8.651}, "sites": [["Mg", "4c", 0.25, 0.25, 0.25], ["Zn", "4e", 0, 0.25, 0.638], ["Zr", "4a", 0, 0, 0], ["O", "8h", 0, 0.0184, 0.2393], ["O", "8i", 0.2327, 0.25, 0.0047]], "relaxed_in": "r²SCAN", "starting_structure": "a calculated one from the Alexandria database"}, "ground_state": {"method": "r²SCAN", "program": "our DFT code", "energy_above_hull_meV_per_atom": 77, "magnetic_order": "none"}, "run_times": {"this_property": ["Our DFT code, r²SCAN single point with Bader charges (14 atoms, 6×6×6 k-mesh): 18 s on 4 vCPUs (AMD EPYC)."]}}